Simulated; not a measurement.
{"material": "amorphous SiO₂/largely crystalline HfO₂ with an oxide layer of 50% Dy and 50% Sr", "family": "dipole layers between amorphous silica and largely crystalline hafnia", "design": {"dopant": "Dy", "codopant": "Sr", "share": 50}, "added_cations_1e14_per_cm2": {"Dy": 3.63, "Sr": 3.63}, "method": "Learned potentials made this structure. NEP89 quenched the two films, and PET-MAD relaxed them, and then, with every mass set to 25 u, melted the middle of the stack at 5000 K, held it at 3200 K for 4.5 ps, cooled it to 1400 K in 9 ps and then to 100 K, and relaxed it. r²SCAN in our DFT code at 500 eV (PAW, Γ point, dipole correction) then relaxed it for up to 12 steps, towards 0.12 eV/Å. Atoms tagged 0 stayed where the potentials put them, and those tagged 2 moved as one body. The undoped stacks' and crystalline oxides' values were calculated beforehand in our DFT code, with the same PAW files. A threshold shift is the vacuum step of a blank, which is the same stack with a layer of HfO₂, less this stack's. The learned potential is poor for open 4f shells, so it melted Y in place of Dy, and only the DFT relaxation tells the two apart. There Dy is trivalent, with its 4f electrons held in the core, so their levels are left out of the gap.", "check_against_measurements": "This method missed its check: for six elements, differences between mean shifts were 0.32 V off, where 0.25 was allowed and predicting no change gives 0.44. That supports a large change's direction, and not its size. The other quantities are unchecked. Measured with Dy alone, in other stacks: about −0.25 V from a 1 nm cap, of which an unknown share reached the interface (Van Elshocht et al., Journal of Vacuum Science and Technology B 27, 209, 2009). Measured with Sr alone, in other stacks: the most negative of five caps of unknown dose (Kirsch et al., Applied Physics Letters, 2008), whose shifts were 0.25 to 0.6 V in size (Sivasubramani et al., VLSI Symposium 2007).", "limits": "There is no silicon channel, gate metal or fixed charge, and the layer was put at the interface by hand. The potentials have no explicit long-range electrostatics. PET-MAD's energies favour large dipoles more than r²SCAN's do, so it probably exaggerates differences between layers. The slab's free faces can set its gap. The melt's height is fixed by an assumed volume for each oxide, which the added thickness mostly repeats.", "note": "This is one small glass. Its step scatters from glass to glass by 0.6 to 1.2 V, depending on the layer, so only the mean of many is a prediction. A state's shares are as our DFT code divides it among the atoms, and another division would give other shares.", "caution": "Some of these results are doubtful; see the notes after them.", "zero_of_the_shifts": "The blank only adds HfO₂ to HfO₂, which should shift nothing, yet its vacuum step lies 0.26 ± 0.05 V from that of the stack with no layer, for an unknown cause. So the zero of these shifts is unsure by about that much, and those from the blank were mostly more negative than the measured ones.", "threshold_shift_of_all_cells_V": {"mean": -0.905, "standard_error": 0.085, "cells": 127, "mean_from_the_stack_with_no_layer": -0.65}, "r2SCAN": {"vacuum_step_hafnia_less_silica_eV": -0.633, "slab_gap_eV": 4.173, "highest_filled_state_shares": {"O": 0.96, "Si": 0.0, "Hf": 0.02, "Sr": 0.0, "Dy": 0.02}, "lowest_empty_state_shares": {"O": 0.5, "Si": 0.03, "Hf": 0.38, "Sr": 0.03, "Dy": 0.05}, "threshold_shift_V": -1.069, "largest_force_left_eV_per_angstrom": 0.264, "dopants": {"Dy": {"effective_coordination_number": 4.93, "oxygen_bond_angstrom": 2.252, "share_of_its_oxygens_on_Si": 0.5, "share_of_its_oxygens_on_Hf": 0.5}, "Sr": {"effective_coordination_number": 5.77, "oxygen_bond_angstrom": 2.551, "share_of_its_oxygens_on_Si": 0.52, "share_of_its_oxygens_on_Hf": 0.48}}, "Si_O_Si_bridges": 43, "oxygens_on_one_Si": 10, "O_O_bonds": 0}, "structure_from_the_learned_potentials": {"cell_angstrom": [10.5, 10.5, 29.0], "elements": "O O O O O Si Si Si Si O Si Si O O O O O O O O Si Si O O Si Si O O O O Si O O Si Si O O Si O O Si Si Si Si O Si O O O O O O Si Si O O O Si O O O O O Si O O O O O Si O O Hf O Hf Hf Hf Hf O O O O O O O O O O O Hf O O O O O O O O O O O O O O Hf Hf Hf O O O O O Hf Hf Hf O O O O O Hf Hf Hf Hf Hf Hf O Hf O Hf Hf O O O O O Hf Hf O O Hf O O O O Sr Sr O Sr Dy O Dy O Sr O Dy O O O O O Dy", "tags": "011010011110010011100101011000111100001111111011100001110000000000111001221111211121211221222121121212211212212121211212122122221122111121222112111111111111111111", "positions_angstrom": [[1.5, 6.109, 8.543], [7.347, 4.018, 14.913], [0.954, 9.876, 14.766], [9.453, 1.032, 5.216], [0.151, 7.446, 12.679], [4.208, 8.184, 6.221], [9.647, 2.476, 6.011], [9.814, 8.146, 11.488], [10.034, 10.192, 15.511], [3.871, 9.322, 10.537], [7.514, 4.101, 9.53], [3.072, 6.487, 8.41], [7.533, 4.379, 7.912], [9.989, 4.727, 12.333], [8.498, 3.562, 5.598], [2.8, 2.696, 7.535], [2.143, 1.438, 9.779], [0.289, 1.535, 11.66], [5.603, 7.43, 11.392], [9.347, 2.106, 7.574], [7.524, 4.675, 6.326], [10.074, 4.429, 10.77], [7.769, 8.031, 7.655], [1.1, 3.757, 10.588], [6.704, 9.218, 7.685], [0.117, 6.857, 8.917], [8.303, 7.547, 11.308], [3.265, 4.152, 5.451], [8.193, 6.123, 5.942], [9.105, 8.671, 5.415], [1.6, 2.254, 11.046], [5.704, 2.381, 12.347], [9.224, 0.585, 9.698], [6.629, 1.806, 11.172], [9.963, 10.041, 5.728], [0.976, 9.902, 5.208], [5.645, 8.907, 6.5], [2.952, 1.328, 8.4], [5.98, 0.396, 10.783], [2.852, 2.454, 12.068], [6.999, 6.606, 11.547], [4.043, 7.782, 11.08], [9.432, 0.706, 11.288], [4.226, 2.628, 13.047], [9.883, 5.688, 9.754], [2.338, 2.895, 5.979], [8.917, 3.5, 10.132], [3.572, 6.666, 9.955], [7.036, 5.383, 10.429], [3.351, 7.867, 7.574], [0.69, 3.065, 5.846], [9.98, 10.101, 7.35], [4.397, 5.188, 6.089], [4.997, 10.172, 9.754], [5.879, 9.043, 9.038], [7.06, 6.119, 13.105], [5.934, 4.643, 5.886], [2.359, 10.478, 5.823], [3.961, 5.355, 7.658], [3.424, 9.337, 5.401], [2.252, 0.192, 7.455], [2.692, 1.472, 5.229], [4.458, 0.77, 8.664], [8.807, 7.499, 6.548], [10.143, 7.243, 7.411], [4.354, 6.725, 5.474], [0.083, 8.074, 10.003], [8.087, 1.464, 11.863], [6.575, 2.809, 9.894], [9.003, 0.622, 8.131], [7.481, 0.161, 7.702], [3.061, 7.61, 12.318], [3.908, 5.061, 23.363], [5.058, 3.31, 23.788], [8.153, 8.752, 19.733], [2.467, 5.121, 16.068], [10.298, 6.981, 17.291], [7.86, 1.66, 19.682], [10.308, 3.32, 23.792], [1.401, 10.155, 20.128], [9.138, 0.114, 19.325], [1.482, 3.329, 20.134], [2.616, 3.318, 23.739], [8.622, 10.222, 14.728], [5.379, 5.061, 21.974], [1.586, 5.334, 17.894], [9.778, 9.008, 16.675], [5.378, 8.563, 21.971], [10.305, 10.319, 23.787], [2.865, 8.509, 19.535], [7.863, 10.317, 23.737], [7.905, 8.567, 21.78], [5.379, 1.564, 21.969], [4.356, 4.303, 16.608], [2.614, 10.314, 23.734], [9.823, 8.119, 19.021], [10.285, 0.924, 16.545], [2.658, 1.57, 21.779], [4.036, 6.437, 19.271], [2.656, 8.568, 21.775], [6.769, 1.782, 17.984], [5.056, 10.313, 23.784], [5.053, 6.811, 23.787], [5.998, 10.214, 16.252], [5.447, 10.385, 18.169], [1.244, 10.32, 22.261], [2.853, 1.589, 19.616], [7.907, 5.066, 21.782], [10.304, 6.816, 23.788], [8.82, 6.744, 15.874], [7.862, 6.82, 23.737], [4.449, 8.605, 18.139], [6.497, 3.314, 22.262], [5.326, 3.309, 18.146], [1.247, 3.32, 22.264], [4.208, 1.522, 17.826], [9.353, 5.519, 18.304], [7.908, 1.569, 21.781], [6.668, 10.352, 20.056], [7.866, 3.317, 23.739], [5.7, 6.961, 18.202], [3.906, 8.562, 23.36], [9.156, 8.566, 23.365], [7.984, 4.92, 19.596], [6.493, 6.813, 22.263], [9.16, 5.066, 23.366], [2.612, 6.818, 23.73], [3.912, 1.563, 23.363], [1.621, 6.863, 20.21], [2.524, 5.109, 19.686], [6.495, 10.315, 22.262], [0.128, 8.568, 21.975], [3.915, 10.366, 19.761], [6.576, 3.304, 20.137], [6.517, 5.004, 18.197], [9.073, 3.183, 19.52], [9.16, 1.569, 23.366], [0.343, 10.111, 18.328], [0.13, 1.572, 21.976], [2.657, 5.063, 21.777], [1.242, 6.817, 22.259], [7.027, 6.874, 20.019], [3.9, 3.468, 19.489], [0.128, 5.067, 21.973], [5.924, 6.973, 16.218], [2.34, 5.25, 12.354], [0.108, 3.259, 17.728], [1.552, 1.3, 18.177], [2.465, 1.306, 15.829], [1.749, 7.922, 14.123], [1.65, 8.6, 17.924], [8.852, 5.344, 14.187], [7.057, 8.6, 18.08], [6.831, 1.541, 14.841], [4.228, 4.202, 13.336], [5.529, 5.318, 14.8], [3.289, 6.276, 14.656], [9.631, 9.724, 11.853], [0.93, 6.535, 15.632], [1.514, 3.557, 15.537], [4.25, 1.661, 14.295], [7.474, 8.59, 15.916]]}, "structure_after_r2SCAN": {"cell_angstrom": [10.5, 10.5, 29.0], "elements": "O O O O O Si Si Si Si O Si Si O O O O O O O O Si Si O O Si Si O O O O Si O O Si Si O O Si O O Si Si Si Si O Si O O O O O O Si Si O O O Si O O O O O Si O O O O O Si O O Hf O Hf Hf Hf Hf O O O O O O O O O O O Hf O O O O O O O O O O O O O O Hf Hf Hf O O O O O Hf Hf Hf O O O O O Hf Hf Hf Hf Hf Hf O Hf O Hf Hf O O O O O Hf Hf O O Hf O O O O Sr Sr O Sr Dy O Dy O Sr O Dy O O O O O Dy", "tags": "011010011110010011100101011000111100001111111011100001110000000000111001221111211121211221222121121212211212212121211212122122221122111121222112111111111111111111", "positions_angstrom": [[1.5, 6.109, 8.543], [7.086, 4.026, 14.789], [0.515, 10.014, 14.532], [9.453, 1.032, 5.216], [0.061, 7.44, 12.522], [4.208, 8.184, 6.221], [9.647, 2.476, 6.011], [9.704, 8.174, 11.382], [9.517, 10.241, 15.168], [3.86, 9.428, 10.52], [7.405, 4.138, 9.529], [3.072, 6.487, 8.41], [7.533, 4.379, 7.912], [9.869, 4.746, 12.272], [8.498, 3.562, 5.598], [2.8, 2.696, 7.535], [2.137, 1.456, 9.775], [0.243, 1.512, 11.666], [5.53, 7.533, 11.377], [9.347, 2.106, 7.574], [7.524, 4.675, 6.326], [9.972, 4.422, 10.73], [7.769, 8.031, 7.655], [0.978, 3.724, 10.515], [6.704, 9.218, 7.685], [0.106, 6.854, 8.903], [8.199, 7.59, 11.184], [3.265, 4.152, 5.451], [8.193, 6.123, 5.942], [9.105, 8.671, 5.415], [1.521, 2.26, 11.02], [5.532, 2.118, 12.354], [9.206, 0.618, 9.691], [6.581, 1.803, 11.167], [9.963, 10.041, 5.728], [0.976, 9.902, 5.208], [5.645, 8.907, 6.5], [2.952, 1.328, 8.4], [6.14, 0.353, 10.647], [2.718, 2.469, 12.099], [6.9, 6.66, 11.488], [3.98, 7.894, 11.073], [9.362, 0.73, 11.286], [4.15, 2.887, 12.866], [9.858, 5.689, 9.715], [2.338, 2.895, 5.979], [8.805, 3.521, 10.093], [3.523, 6.742, 9.958], [6.928, 5.46, 10.35], [3.351, 7.867, 7.574], [0.69, 3.065, 5.846], [9.98, 10.101, 7.35], [4.397, 5.188, 6.089], [5.032, 10.177, 9.722], [5.838, 8.996, 9.001], [6.957, 6.171, 13.031], [5.934, 4.643, 5.886], [2.359, 10.478, 5.823], [3.961, 5.355, 7.658], [3.424, 9.337, 5.401], [2.252, 0.192, 7.455], [2.692, 1.472, 5.229], [4.458, 0.77, 8.664], [8.807, 7.499, 6.548], [10.143, 7.243, 7.411], [4.354, 6.725, 5.474], [0.022, 8.108, 9.931], [8.056, 1.552, 11.842], [6.432, 2.892, 9.963], [9.003, 0.622, 8.131], [7.481, 0.161, 7.702], [2.962, 7.803, 12.28], [3.277, 5.111, 22.96], [4.427, 3.36, 23.385], [7.534, 8.801, 19.332], [1.926, 5.168, 15.752], [9.875, 7.039, 17.098], [7.252, 1.694, 19.283], [9.677, 3.37, 23.389], [0.799, 10.282, 19.729], [8.528, 0.174, 18.918], [0.853, 3.366, 19.71], [1.985, 3.367, 23.335], [8.143, 10.145, 14.327], [4.748, 5.111, 21.571], [0.968, 5.399, 17.55], [9.297, 9.058, 16.327], [4.747, 8.613, 21.568], [9.674, 10.368, 23.384], [2.309, 8.504, 19.152], [7.232, 10.367, 23.334], [7.274, 8.617, 21.377], [4.748, 1.614, 21.566], [3.778, 4.482, 16.431], [1.982, 10.364, 23.331], [9.256, 8.242, 18.693], [9.523, 1.029, 16.172], [2.026, 1.619, 21.376], [3.442, 6.507, 18.925], [2.025, 8.618, 21.372], [6.192, 1.807, 17.561], [4.424, 10.363, 23.381], [4.422, 6.861, 23.383], [5.443, 10.189, 15.855], [4.866, 10.389, 17.75], [0.613, 10.369, 21.858], [2.236, 1.586, 19.215], [7.276, 5.115, 21.379], [9.673, 6.866, 23.385], [8.391, 6.756, 15.7], [7.23, 6.87, 23.334], [3.86, 8.614, 17.699], [5.866, 3.363, 21.859], [4.741, 3.34, 17.851], [0.616, 3.37, 21.86], [3.64, 1.563, 17.471], [8.849, 5.623, 18.11], [7.277, 1.619, 21.378], [6.057, 10.384, 19.639], [7.234, 3.367, 23.336], [5.117, 6.976, 17.799], [3.275, 8.612, 22.957], [8.525, 8.616, 22.962], [7.4, 4.977, 19.223], [5.862, 6.863, 21.86], [8.528, 5.116, 22.963], [1.981, 6.868, 23.327], [3.28, 1.613, 22.96], [1.003, 6.899, 19.804], [1.939, 5.137, 19.314], [5.864, 10.364, 21.859], [-0.503, 8.618, 21.572], [3.317, 10.365, 19.347], [5.939, 3.328, 19.731], [5.976, 5.034, 17.795], [8.438, 3.22, 19.119], [8.529, 1.618, 22.963], [-0.256, 10.184, 17.951], [-0.502, 1.622, 21.572], [2.026, 5.113, 21.374], [0.611, 6.867, 21.856], [6.394, 6.926, 19.622], [3.287, 3.486, 19.157], [-0.503, 5.117, 21.57], [5.398, 6.985, 15.81], [2.206, 5.453, 12.051], [-0.476, 3.297, 17.396], [1.0, 1.324, 17.693], [2.026, 1.497, 15.4], [1.497, 8.041, 13.994], [1.076, 8.622, 17.58], [8.661, 5.303, 14.12], [6.483, 8.604, 17.661], [6.602, 1.603, 14.874], [4.331, 4.457, 12.618], [5.207, 5.187, 14.602], [2.837, 6.122, 14.291], [9.527, 9.732, 11.801], [0.507, 6.671, 15.359], [0.922, 3.64, 15.2], [4.085, 2.464, 14.398], [6.989, 8.532, 15.498]]}, "notes_on_the_results": {"known_limit": "Where our DFT code holds a lanthanide's 4f shell in the core, it uses pslibrary's PAW files with an added f projector. That projector was set by agreement with VASP, so a repeat in VASP isn't wholly independent. "}, "run_times": ["melt and quench of 2 cells with the learned potential PET-MAD, 64 runs (162 atoms): 2,756 to 5,917 s each on 4 vCPUs (AMD EPYC, Intel Xeon).", "r²SCAN relaxation in our DFT code, 128 runs (162 atoms): 117 to 657 s each on 16 vCPUs (AMD EPYC, Intel Xeon).", "HSE06 single point in our DFT code, 3 runs (162 atoms): 577 to 1,061 s each on 16 vCPUs (AMD EPYC, Intel Xeon)."]}